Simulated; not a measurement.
{"formula": "Ag2HgGeTe2Se2", "space_group": "C2", "property": "surface energy and band edges", "of": {"face": "(0 0 1)", "termination": "half a plane of Hg, with Te at 0.90 Å beneath it as cut"}, "method": {"name": "r²SCAN+rVV10 on a slab", "program": "dft"}, "notes": ["The cut leaves half of one plane on each side, and a face that ends in a whole plane can have very different values.", "The cut breaks 4.9 Ag–Te (2.74 Å), 2.4 Hg–Se (2.80 Å) and 2.4 Hg–Te (2.79 Å) bonds per nm², for the two new faces together.", "The slab is bare and stoichiometric. A learned potential (PET-OMat) chose its cut and starting positions, from which r²SCAN+rVV10 relaxed it.", "The values leave out spin–orbit coupling.", "The remaining notes are on the crystal's structure and ground state.", "The ground state's two gaps alone don't show whether spin–orbit coupling has inverted the bands.", "r²SCAN+rVV10 puts Cu's and Ag's filled d levels too high, so such a compound's gap is typically 0.6 to 1.1 eV too narrow, and can close."], "caution": "Some of these results are doubtful; see the notes after them.", "structure": {"cell": {"a": 13.499, "b": 6.108, "c": 6.079, "beta": 115.28}, "sites": [["Ag", "4c", 0.2451, 0, 0.2891], ["Hg", "2a", 0, 0.4065, 0], ["Ge", "2b", 0, 0.9214, 0.5], ["Te", "4c", 0.1357, 0.1824, 0.8364], ["Se", "4c", 0.1112, 0.7208, 0.3556]], "relaxed_in": "r²SCAN+rVV10", "starting_structure": "a calculated one from the Open Quantum Materials Database", "slab": {"atoms": 48, "thickness_A": 16.5, "surface_cell": {"a": 6.11, "b": 13.5, "gamma": 90.0}}}, "values": {"surface_energy_J_per_m2": null, "ionisation_energy_eV": null, "electron_affinity_eV": null}, "ground_state": {"method": "r²SCAN+rVV10", "program": "dft", "energy_above_hull_meV_per_atom": 32, "magnetic_order": "none"}, "notes_on_the_results": {"notes": ["More than 3.5 Å below the face, neighbouring atoms move 0.5 Å against each other as the slab relaxes, so it may no longer be a piece of this crystal. So its figures are unreliable, and none is given as a value.", "The remaining notes are on the crystal's structure and ground state.", "The crystal's relaxation moved far from the starting structure."], "on_the_method": {"known_error": "None applies, since it gives no value."}}, "run_times": {"this_property": ["The learned potential PET-OMat, first guess at the structure, which DFT may not use (8 atoms): 9 s on 4 vCPUs (Intel Xeon).", "The learned potential PET-OMat, screening and relaxations of candidate slabs, 3 runs (at most 128 atoms): from 62 s (1 face) to 3.3 min (15 faces) on 16 vCPUs, summing to 5.5 min.", "r²SCAN+rVV10 relaxation in a fixed cell (24 atoms, 16 k-points, cell with vacuum, 7 steps): 4.8 min on 4 vCPUs (Intel Xeon Platinum 8124M).", "r²SCAN+rVV10 relaxation in a fixed cell, 7 runs (cell with vacuum): from 44 s (32 atoms, 16 k-points, 6 steps) to 3.9 min (48 atoms, 8 k-points, 16 steps) on 16 vCPUs (AMD EPYC), summing to 16 min.", "r²SCAN+rVV10 relaxation in a fixed cell (48 atoms, 6 k-points, cell with vacuum, 8 steps): 8 s on one H100 GPU.", "r²SCAN+rVV10 single point, 20 runs: from 17 s (24 atoms, 25 k-points, cell with vacuum) to 6.8 min (64 atoms, 40 k-points, cell with vacuum) on 16 vCPUs (AMD EPYC), summing to 38 min.", "r²SCAN+rVV10 single point, 6 runs: from 28 s (8 atoms, 150 k-points) to 5.2 min (48 atoms, 12 k-points, cell with vacuum) on 4 vCPUs, summing to 13 min.", "r²SCAN+rVV10 single point with band energies, 4 runs (cell with vacuum): from 55 s (32 atoms, 25 k-points, bands at 16 k-points) to 4.1 min (64 atoms, 12 k-points, bands at 17 k-points) on 16 vCPUs (AMD EPYC), summing to 12 min.", "r²SCAN+rVV10 single point with band energies (8 atoms, 75 k-points, bands at 1 k-point): 14 s on 4 vCPUs (AMD EPYC).", "HSE06 single point with band energies, 2 runs (8 atoms, 75 k-points): 35 s (bands at 3 k-points) and 54 s (bands at 5 k-points) on 16 vCPUs.", "HSE06 single point (8 atoms, 75 k-points): 2.5 min on 16 vCPUs (Intel Xeon Platinum 8259CL).", "HSE06 single point, 3 runs (cell with vacuum): from 84 s (24 atoms, 9 k-points) to 7.7 min (48 atoms, 6 k-points) on 16 vCPUs (AMD EPYC), summing to 15 min.", "Together these used 25 vCPU-hours and 8 s of an H100.", "These runs were for 5 cuts of its faces together."]}}